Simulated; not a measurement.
{"formula": "CaZnGe2O6", "space_group": "C2/c", "property": "electric field gradients and quadrupole couplings", "method": {"name": "r²SCAN", "program": "dft", "known_error": "In our tests on 74 crystals, 83 quadrupole couplings of various elements lay typically 10% from the measured ones, and within 25% four times in five, though small ones can be far off."}, "notes": ["The gradients are for atoms at rest. Vzz is the tensor's principal value of largest size. A coupling is the size of eQVzz/h, for the isotope's tabulated quadrupole moment Q (Stone, IAEA, INDC(NDS)-0833, 2021). A site's number counts its element's sites in the structure's order.", "The remaining notes are on the crystal's structure and ground state.", "A crystal with this formula and space group has been made, but this one began from another, predicted structure, and needn't have the same arrangement of atoms.", "The gap in r²SCAN is typically 20 to 30% too narrow, by our tests."], "structure": {"cell": {"a": 10.105, "b": 9.946, "c": 5.667, "beta": 110.44}, "sites": [["Ca", "4e", 0, 0.1075, 0.25], ["Zn", "4e", 0, 0.7719, 0.25], ["Ge", "8f", 0.1907, 0.4185, 0.2034], ["O", "8f", 0.1127, 0.2657, 0.0893], ["O", "8f", 0.1245, 0.0842, 0.6749], ["O", "8f", 0.1369, 0.459, 0.4619]], "relaxed_in": "r²SCAN", "starting_structure": "a calculated one from the Alexandria database"}, "values": {"sites": {"Ca": {"Vzz_1e21_V_per_m2": 2.61, "asymmetry": 0.44, "isotope": "43Ca", "quadrupole_coupling_size_MHz": 2.58, "highest_NQR_line_MHz": 0.541}, "Zn": {"Vzz_1e21_V_per_m2": -9.05, "asymmetry": 0.09, "Vzz_axis": "towards a neighbouring O", "isotope": "67Zn", "quadrupole_coupling_size_MHz": 26.7, "highest_NQR_line_MHz": 8.0}, "Ge": {"Vzz_1e21_V_per_m2": -6.19, "asymmetry": 0.26, "isotope": "73Ge", "quadrupole_coupling_size_MHz": 29.4, "highest_NQR_line_MHz": 4.86}, "O1": {"Vzz_1e21_V_per_m2": 9.85, "asymmetry": 0.69, "isotope": "17O", "quadrupole_coupling_size_MHz": 6.1, "highest_NQR_line_MHz": 1.7}, "O2": {"Vzz_1e21_V_per_m2": 9.08, "asymmetry": 0.37, "isotope": "17O", "quadrupole_coupling_size_MHz": 5.62, "highest_NQR_line_MHz": 1.64}, "O3": {"Vzz_1e21_V_per_m2": 12.5, "asymmetry": 0.45, "isotope": "17O", "quadrupole_coupling_size_MHz": 7.71, "highest_NQR_line_MHz": 2.23}}}, "ground_state": {"method": "r²SCAN", "program": "dft", "energy_above_hull_meV_per_atom": 35, "magnetic_order": "none"}, "notes_on_the_results": {"notes": ["The remaining notes are on the crystal's structure and ground state.", "Another structure of this formula, a measured one (COD 2014615) in space group C2/c too but with its atoms arranged differently, lies 25 meV per atom below the crystal."]}, "run_times": {"this_property": ["r²SCAN single point with electric field gradients (20 atoms, 144 k-points): 8 s on 16 vCPUs (AMD EPYC)."]}}